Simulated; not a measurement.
{"material": "amorphous SiO₂/largely crystalline HfO₂ with an oxide layer of 50% Be and 50% Ce", "family": "dipole layers between amorphous silica and largely crystalline hafnia", "design": {"dopant": "Be", "codopant": "Ce", "share": 50}, "added_cations_1e14_per_cm2": {"Be": 3.63, "Ce": 3.63}, "method": "Learned potentials made this structure. NEP89 quenched the two films, and PET-MAD relaxed them, and then, with every mass set to 25 u, melted the middle of the stack at 5000 K, held it at 3200 K for 4.5 ps, cooled it to 1400 K in 9 ps and then to 100 K, and relaxed it. r²SCAN at 500 eV (PAW, Γ point, dipole correction) then relaxed it for up to 12 steps, towards 0.12 eV/Å. Atoms tagged 0 stayed where the potentials put them, and those tagged 2 moved as one body. The undoped stacks' and crystalline oxides' values were calculated beforehand in the DFT code, with the same PAW files. A threshold shift is the vacuum step of a blank, which is the same stack with a layer of HfO₂, less this stack's.", "check_against_measurements": "This method missed its check: for six elements, differences between mean shifts were 0.32 V off, where 0.25 was allowed and predicting no change gives 0.44. That supports a large change's direction, and not its size. The other quantities are unchecked. No measured shift was compared for Be. No measured shift was compared for Ce.", "limits": "There is no silicon channel, gate metal or fixed charge, and the layer was put at the interface by hand. The potentials have no explicit long-range electrostatics. PET-MAD's energies favour large dipoles more than r²SCAN's do, so it probably exaggerates differences between layers. The slab's free faces can set its gap. The melt's height is fixed by an assumed volume for each oxide, which the added thickness mostly repeats.", "note": "This is one small glass. Its step scatters from glass to glass by 0.6 to 1.2 V, depending on the layer, so only the mean of many is a prediction. A state's shares are as the DFT code divides it among the atoms, and another division would give other shares.", "zero_of_the_shifts": "The blank only adds HfO₂ to HfO₂, which should shift nothing, yet its vacuum step lies 0.26 ± 0.05 V from that of the stack with no layer, for an unknown cause. So the zero of these shifts is unsure by about that much, and those from the blank were mostly more negative than the measured ones.", "threshold_shift_of_all_cells_V": {"mean": -0.338, "standard_error": 0.061, "cells": 125, "mean_from_the_stack_with_no_layer": -0.088}, "r2SCAN": {"vacuum_step_hafnia_less_silica_eV": 0.554, "slab_gap_eV": 1.089, "highest_filled_state_shares": {"Si": 0.0, "O": 0.94, "Hf": 0.05, "Ce": 0.0, "Be": 0.0}, "lowest_empty_state_shares": {"Si": 0.0, "O": 0.03, "Hf": 0.0, "Ce": 0.97, "Be": 0.0}, "threshold_shift_V": -0.95, "largest_force_left_eV_per_angstrom": 0.102, "dopants": {"Be": {"effective_coordination_number": 3.21, "oxygen_bond_angstrom": 1.562, "share_of_its_oxygens_on_Si": 0.38, "share_of_its_oxygens_on_Hf": 0.46}, "Ce": {"effective_coordination_number": 5.38, "oxygen_bond_angstrom": 2.267, "share_of_its_oxygens_on_Si": 0.5, "share_of_its_oxygens_on_Hf": 0.55}}, "Si_O_Si_bridges": 39, "oxygens_on_one_Si": 18, "O_O_bonds": 0}, "structure_from_the_learned_potentials": {"cell_angstrom": [10.5, 10.5, 29.0], "elements": "Si O O Si Si Si Si O O Si Si O Si O O O O O O Si O O Si O O O O Si O Si O Si O O O O O O Si O O O Si O Si O Si Si O Si O Si Si O O Si O O O O O O O Si O Si O O O O O O O O O O Hf O O O O O O Hf Hf O Hf Hf Hf Hf O Hf O O Hf Hf Hf O O O O O O Hf Hf O O O O O O O Hf O O Hf O O O O O Hf O Hf O O O O O O O Hf O Hf O Hf Hf O O O Hf O Hf Hf O Ce Be Ce O Be O O Ce O O O O O Be O Ce O O Be", "tags": "11100111110010101000110110011010100010101011100001110010100110110111010111121121121111111211121121112122112111212211122121112212122112112111221111111111111111111111", "positions_angstrom": [[5.411, 7.279, 12.964], [4.199, 4.267, 10.63], [1.046, 0.891, 11.391], [3.596, 3.694, 6.415], [5.059, 10.08, 8.234], [7.492, 6.813, 11.0], [2.485, 5.405, 16.053], [9.159, 8.046, 13.968], [6.128, 5.504, 18.474], [1.605, 7.429, 11.446], [6.963, 6.134, 8.002], [6.933, 4.547, 8.292], [0.098, 10.165, 10.989], [4.485, 0.013, 5.024], [6.186, 6.343, 11.86], [4.47, 0.942, 7.538], [1.468, 9.267, 15.027], [0.477, 1.61, 7.682], [4.698, 9.013, 7.087], [1.615, 8.083, 6.873], [3.388, 10.436, 11.86], [10.181, 5.777, 9.134], [4.222, 6.594, 6.367], [10.414, 3.9, 11.074], [7.843, 3.484, 10.623], [10.227, 4.294, 7.024], [6.672, 10.283, 8.401], [4.033, 9.154, 11.115], [4.949, 1.883, 12.041], [5.058, 1.201, 6.021], [9.194, 3.653, 16.003], [3.952, 9.093, 5.623], [9.988, 10.457, 9.509], [4.401, 7.62, 5.087], [2.312, 8.982, 5.664], [0.42, 6.954, 6.801], [9.942, 8.706, 17.003], [8.428, 6.353, 7.299], [4.268, 3.165, 9.44], [5.656, 6.439, 7.11], [0.638, 8.607, 10.912], [4.059, 3.789, 7.962], [2.932, 9.443, 15.658], [3.315, 1.908, 9.914], [7.165, 3.216, 9.18], [4.502, 2.638, 5.57], [7.608, 0.792, 7.502], [0.862, 3.185, 7.499], [8.03, 2.126, 8.374], [8.51, 9.065, 12.84], [5.17, 8.741, 12.226], [0.696, 4.828, 9.983], [9.959, 5.845, 7.54], [2.048, 3.235, 6.398], [9.55, 10.138, 12.229], [10.395, 0.1, 7.935], [7.049, 6.898, 9.445], [1.39, 3.783, 8.925], [3.802, 5.15, 5.766], [4.544, 9.624, 9.675], [3.074, 7.911, 10.942], [8.996, 0.065, 7.073], [1.478, 7.244, 13.053], [3.418, 1.528, 11.484], [0.916, 9.347, 7.674], [8.902, 4.182, 11.62], [5.752, 2.522, 9.43], [7.342, 10.023, 13.381], [6.688, 1.162, 6.186], [1.552, 5.929, 10.79], [2.917, 7.122, 7.282], [7.96, 8.242, 11.544], [3.868, 2.607, 19.657], [1.067, 3.943, 19.485], [0.42, 6.333, 18.723], [6.664, 0.301, 23.976], [9.076, 2.229, 14.676], [9.453, 0.696, 15.797], [8.594, 6.077, 22.336], [3.97, 2.159, 17.126], [4.528, 7.7, 17.781], [9.858, 4.037, 21.594], [3.228, 7.624, 20.252], [6.169, 1.382, 16.831], [0.151, 7.881, 15.355], [6.167, 3.427, 16.598], [3.084, 0.783, 18.459], [5.063, 6.854, 19.494], [0.133, 2.388, 20.544], [5.192, 5.878, 22.845], [8.974, 7.54, 20.072], [5.485, 2.437, 21.057], [0.887, 8.864, 19.344], [3.504, 9.469, 22.804], [6.974, 10.09, 19.24], [10.278, 5.954, 20.9], [7.53, 7.656, 21.63], [1.39, 1.259, 17.03], [7.262, 8.604, 17.837], [4.041, 8.375, 15.198], [6.576, 4.879, 23.819], [4.456, 2.781, 14.516], [0.296, 7.578, 22.1], [5.424, 9.92, 22.785], [2.101, 7.716, 18.486], [6.256, 8.424, 20.195], [7.338, 2.744, 21.886], [6.138, 6.097, 21.12], [8.765, 3.76, 13.158], [0.478, 2.113, 13.915], [1.916, 2.54, 21.72], [3.667, 5.269, 19.26], [2.668, 0.612, 21.548], [5.99, 7.948, 22.956], [6.923, 1.932, 14.761], [8.826, 7.206, 17.935], [6.245, 4.533, 14.106], [6.309, 0.333, 21.168], [4.55, 4.164, 21.822], [9.041, 10.198, 19.421], [3.438, 6.609, 23.348], [2.754, 4.126, 20.724], [8.669, 5.105, 18.758], [9.903, 0.554, 17.692], [8.473, 9.335, 22.247], [9.817, 0.869, 21.691], [3.963, 5.12, 16.563], [8.829, 2.464, 23.925], [7.311, 6.613, 16.489], [1.765, 5.703, 21.313], [4.384, 1.355, 22.372], [10.331, 4.303, 17.814], [1.524, 4.208, 16.644], [8.106, 0.993, 22.806], [1.874, 6.892, 16.419], [10.156, 9.352, 20.968], [8.23, 4.12, 23.021], [9.813, 2.431, 18.588], [1.404, 1.022, 19.694], [3.637, 10.333, 20.086], [2.388, 7.736, 22.103], [1.383, 9.667, 21.852], [5.817, 8.118, 16.3], [4.746, 3.955, 18.054], [5.97, 10.116, 15.794], [7.987, 5.553, 14.855], [1.097, 1.926, 12.523], [4.457, 4.124, 12.757], [2.561, 2.52, 12.47], [7.216, 4.513, 18.937], [7.788, 0.938, 17.763], [3.432, 0.373, 15.014], [5.504, 0.433, 13.752], [6.384, 3.216, 19.315], [4.049, 6.445, 13.096], [9.782, 6.188, 16.255], [5.332, 0.37, 18.359], [8.659, 5.789, 11.472], [5.913, 3.304, 15.048], [2.749, 9.499, 17.317], [2.331, 2.269, 15.396], [2.418, 5.136, 14.439], [6.307, 7.409, 14.29], [2.618, 6.417, 13.625]]}, "structure_after_r2SCAN": {"cell_angstrom": [10.5, 10.5, 29.0], "elements": "Si O O Si Si Si Si O O Si Si O Si O O O O O O Si O O Si O O O O Si O Si O Si O O O O O O Si O O O Si O Si O Si Si O Si O Si Si O O Si O O O O O O O Si O Si O O O O O O O O O O Hf O O O O O O Hf Hf O Hf Hf Hf Hf O Hf O O Hf Hf Hf O O O O O O Hf Hf O O O O O O O Hf O O Hf O O O O O Hf O Hf O O O O O O O Hf O Hf O Hf Hf O O O Hf O Hf Hf O Ce Be Ce O Be O O Ce O O O O O Be O Ce O O Be", "tags": "11100111110010101000110110011010100010101011100001110010100110110111010111121121121111111211121121112122112111212211122121112212122112112111221111111111111111111111", "positions_angstrom": [[5.274, 7.308, 12.934], [4.145, 4.286, 10.585], [0.958, 0.901, 11.364], [3.596, 3.694, 6.415], [5.059, 10.08, 8.234], [7.381, 6.87, 10.977], [2.268, 5.483, 15.956], [8.989, 8.117, 13.88], [5.882, 5.617, 18.401], [1.5, 7.46, 11.411], [6.963, 6.134, 8.002], [6.933, 4.547, 8.292], [-0.004, 10.181, 10.972], [4.485, 0.013, 5.024], [6.062, 6.403, 11.814], [4.47, 0.942, 7.538], [1.29, 9.353, 14.888], [0.477, 1.61, 7.682], [4.698, 9.013, 7.087], [1.615, 8.083, 6.873], [3.287, 10.476, 11.823], [10.169, 5.779, 9.13], [4.222, 6.594, 6.367], [10.353, 3.953, 11.076], [7.809, 3.499, 10.61], [10.227, 4.294, 7.024], [6.672, 10.283, 8.401], [3.933, 9.193, 11.085], [4.819, 1.931, 12.004], [5.058, 1.201, 6.021], [9.008, 3.709, 15.897], [3.952, 9.093, 5.623], [9.93, 10.469, 9.482], [4.401, 7.62, 5.087], [2.312, 8.982, 5.664], [0.42, 6.954, 6.801], [9.763, 8.791, 16.903], [8.428, 6.353, 7.299], [4.249, 3.159, 9.428], [5.656, 6.439, 7.11], [0.503, 8.616, 10.891], [4.059, 3.789, 7.962], [2.742, 9.553, 15.545], [3.257, 1.922, 9.867], [7.146, 3.21, 9.169], [4.502, 2.638, 5.57], [7.608, 0.792, 7.502], [0.862, 3.185, 7.499], [8.03, 2.126, 8.374], [8.345, 9.15, 12.778], [5.031, 8.774, 12.221], [0.679, 4.831, 9.978], [9.959, 5.845, 7.54], [2.048, 3.235, 6.398], [9.406, 10.208, 12.171], [10.395, 0.1, 7.935], [6.985, 6.929, 9.415], [1.39, 3.783, 8.925], [3.802, 5.15, 5.766], [4.514, 9.646, 9.669], [2.952, 7.972, 10.885], [8.996, 0.065, 7.073], [1.351, 7.281, 13.011], [3.292, 1.564, 11.442], [0.916, 9.347, 7.674], [8.832, 4.256, 11.594], [5.733, 2.515, 9.432], [7.184, 10.102, 13.339], [6.688, 1.162, 6.186], [1.527, 5.942, 10.781], [2.917, 7.122, 7.282], [7.808, 8.322, 11.483], [3.622, 2.74, 19.538], [0.805, 4.074, 19.402], [0.176, 6.461, 18.607], [6.409, 0.419, 23.868], [8.906, 2.266, 14.595], [9.298, 0.756, 15.717], [8.339, 6.196, 22.228], [3.754, 2.299, 17.015], [4.346, 7.821, 17.654], [9.603, 4.155, 21.486], [2.969, 7.745, 20.13], [5.999, 1.543, 16.771], [-0.028, 7.984, 15.255], [6.0, 3.587, 16.492], [2.874, 0.912, 18.363], [4.809, 6.987, 19.395], [-0.113, 2.504, 20.462], [4.937, 5.996, 22.737], [8.729, 7.64, 19.966], [5.228, 2.551, 20.955], [0.646, 9.019, 19.222], [3.25, 9.587, 22.696], [6.744, 10.218, 19.153], [10.022, 6.066, 20.823], [7.276, 7.774, 21.521], [1.194, 1.387, 16.928], [7.072, 8.733, 17.734], [3.893, 8.526, 15.072], [6.322, 4.997, 23.711], [4.323, 2.849, 14.447], [0.042, 7.697, 21.992], [5.169, 10.038, 22.677], [1.827, 7.834, 18.389], [6.021, 8.548, 20.068], [7.083, 2.862, 21.778], [5.866, 6.23, 21.006], [8.647, 3.845, 13.126], [0.324, 2.176, 13.844], [1.661, 2.659, 21.612], [3.399, 5.393, 19.124], [2.414, 0.731, 21.44], [5.735, 8.066, 22.848], [6.764, 2.032, 14.691], [8.625, 7.327, 17.855], [6.099, 4.595, 13.976], [6.055, 0.451, 21.06], [4.295, 4.283, 21.714], [8.807, 10.302, 19.326], [3.183, 6.727, 23.239], [2.505, 4.254, 20.619], [8.428, 5.203, 18.617], [9.708, 0.637, 17.631], [8.218, 9.453, 22.139], [9.562, 0.987, 21.583], [3.762, 5.212, 16.422], [8.574, 2.583, 23.817], [7.122, 6.698, 16.446], [1.51, 5.822, 21.205], [4.13, 1.473, 22.264], [10.107, 4.39, 17.746], [1.31, 4.313, 16.584], [7.852, 1.112, 22.698], [1.68, 6.98, 16.28], [9.905, 9.469, 20.884], [7.976, 4.238, 22.912], [9.596, 2.519, 18.486], [1.18, 1.158, 19.58], [3.407, 10.455, 19.982], [2.133, 7.854, 21.995], [1.128, 9.786, 21.744], [5.648, 8.228, 16.23], [4.51, 4.091, 17.956], [5.778, 10.254, 15.74], [7.823, 5.581, 14.863], [0.974, 1.956, 12.476], [4.314, 4.168, 12.72], [2.428, 2.566, 12.406], [6.979, 4.61, 18.799], [7.604, 1.032, 17.653], [3.232, 0.496, 14.919], [5.306, 0.482, 13.726], [6.157, 3.3, 19.18], [3.911, 6.469, 13.069], [9.581, 6.268, 16.126], [5.122, 0.527, 18.26], [8.559, 5.854, 11.432], [5.781, 3.382, 14.948], [2.542, 9.609, 17.199], [2.135, 2.4, 15.325], [2.205, 5.145, 14.349], [6.163, 7.45, 14.254], [2.47, 6.436, 13.572]]}, "run_times": ["melt and quench of 2 cells with the learned potential PET-MAD, 64 runs (164 atoms): 2,115 to 5,025 s each on 4 vCPUs (AMD EPYC, Intel Xeon).", "r²SCAN relaxation, 128 runs (164 atoms): 393 to 2,494 s each on 16 vCPUs (AMD EPYC, Intel Xeon).", "HSE06 single point, 4 runs (164 atoms): 397 to 763 s each on 16 vCPUs (AMD EPYC)."]}